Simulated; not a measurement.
{"fragment": "Si3H8", "formula": "Si3H8", "covered_by": "F*, 12 in the cell, or 12.3 a nm²", "face": "CsCl-type RuSi(110)", "about": "Part of a network of reactions for the thermal atomic layer deposition of RuSi on itself. The slab was cut from the crystal at rev-vdW-DF2's lattice (a = 2.931 Å), and is 6.3 Å thick, with its lowest 50% of atoms held and Ru and Si outermost. In rev-vdW-DF2 it had the lowest surface energy of 8 endings of 5 low-index faces that aren't polar, each in its smallest cell, at chemical potentials midway between those of the film's equilibria with its two neighbouring solids. In rev-vdW-DF2's tests of this slab with Cl, CO and an adatom, a finer k-mesh than the energies' moved an energy of adsorption by up to 0.03 eV (1.5%), a wider cell (where the site was the same) by 0.02 eV (1.1%), and more held layers by 0.04 eV (2.2%), where the percentages are of those energies' mean size. The film is taken to be this form of the crystal, though it may grow in another, or be amorphous.", "method": "Plane-wave PAW DFT in our DFT code. rev-vdW-DF2 made the structures and vibrations, from starts that learned potentials proposed, and r²SCAN+rVV10, optB88-vdW and RPBE are single points on those structures. optB88-vdW is close kin to rev-vdW-DF2, so their agreement shows little. RPBE has no dispersion, so it binds large fragments too weakly, to the slab and to each other. A star marks what is adsorbed. Energies are electronic, with no zero-point energy unless they say so. PET-MAD ran with D3 dispersion. The slab is Ru32Si32, with its lowest 32 atoms held, in a cell of 0.97 nm² by 27.5 Å, with a dipole correction. Its k-mesh is 2×2 shifted for structures and 3×3 for energies, which are extrapolated from a Gaussian smearing of 0.2 eV. Each energy had a search for lower electronic states. rev-vdW-DF2's also tested for a magnet, and the other methods have spin only where it found one. In a bond or a structure the slab's atoms are marked (s) and the layer's (l), and z is from the slab's highest atom under the layer alone. Atoms count as bonded within 1.22 times the sum of their covalent radii plus 0.1 Å, and hollows of different stacking aren't told apart. Wavenumbers are with the slab held still, so by the reduced mass the stretch of a bond to one of its atoms is too low, by up to about half where that atom is much the lighter. The layer is held still too, so the stretch of a heavy atom's bond to one of its light atoms can be several times too low. The layer's copies are spectators, and whatever the equation names is added to them. Every structure has that same count, which stay whole on the slab but are arranged anew, and its energy is taken against the layer alone, as its own search arranged it, which needn't be the lowest way. What is added can squeeze the spectators into the rest of a small cell, which can cost more than on a wide face at this coverage. Only a metal atom that is added, bare or in a complex, may bond to spectators, and not if one of its ligands is their like. Any other bond to one counts as another species, and so as another step. Whether such a layer would form, or last at a process's temperature, isn't tested here.", "the_layer_alone_in_rev-vdW-DF2": {"copies_by_their_bonds": {"F to 1 Si": 10, "F to 1 Ru and 1 Si": 2}, "it_rebuilds_the_face": "It moves atoms of the slab by up to about 1.7 Å."}, "known_errors": ["Against 9 binding energies of H, O and small molecules on Ru, Rh and Ir, derived from measurements, the mean absolute error was 0.33 eV (29% of the mean size) in rev-vdW-DF2, 0.49 (43%) in r²SCAN+rVV10, 0.33 (29%) in optB88-vdW and 0.29 (25%) in RPBE. In rev-vdW-DF2, all of them were too strong. RPBE's error is mostly that of NH₃ and two alkanes, which it binds too weakly or not at all. In rev-vdW-DF2, 7 differences between them of over 0.2 eV (0.61 on average) were 25% off, and 100% had the right sign. So rev-vdW-DF2 missed our pass mark (0.2 eV and 25%, with differences under 50% off and 85% right in sign). Trends between faces are barely tested. No measured case had a halogen, a precursor or a large ligand, or was on Mo or a compound.", "That check is of clean faces. Among spectators only two values were checked, water's binding among O on Ru and CO's barrier to burning among O on Rh (with 0.44 of a layer, against the measured 0.5), and the mean absolute error was 0.18 eV (20% of the mean size) in rev-vdW-DF2, 0.33 (37%) in r²SCAN+rVV10, 0.18 (21%) in optB88-vdW and 0.27 (30%) in RPBE. These are too few for a pass.", "A lower arrangement may exist. A fragment that is no step's reactant has seldom had such a start.", "Of 161 random states and tops on covered faces, a search twice as long from another seed found one lower by over 0.1 eV for 29 (18%), by 1.12 eV at most, and only a higher one for 25. It found one for 1 of the 2 that had none.", "In 14 random cases with no spin in the narrower cells, VASP's r²SCAN+rVV10 gave the saddles' heights over their two ends within 0.008 eV of this program's on average (1.0% of their mean size), and 0.04 eV at worst."], "search": "The learned potential PET-MAD relaxed 112 starts, and then 64 changes to the lowest. The starts brought the free molecule down onto the layer or into a hole in it, or took its poses from the clean face, so a lower form may lie behind a barrier. One more had DFT's state on the clean face, held while the spectators settled. Some were set aside, as one of the slab's atoms left its site (22 starts); it broke up (16 starts); a spectator rose out of contact with the slab (5 starts); it bonded to a spectator (3 starts). Another learned potential relaxed the lowest again. DFT relaxed 7 of the proposed structures.", "reaction": "Si3H8(g) → Si3H8*", "its_energy_eV": {"covered": {"r²SCAN+rVV10": -1.4, "optB88-vdW": -1.29, "RPBE": 0.12, "signs": "differ, but only by RPBE's"}}, "entrance": "PET-MAD pressed the molecule through the layer onto the slab and lifted it off in several ways, and DFT relaxed only the highest point of the lowest one or two, with the height of its centre held and springs that keep its bonds from stretching far, which can raise it. A point whose layer then moved by over 0.8 Å is passed over, so the easiest way in may be lower. It lay 4.5 Å from the slab, and at -0.10 eV against the free molecule in rev-vdW-DF2. So no clear barrier over the gas was seen, but the potential may hide one further in. The layer moved by up to 0.3 Å in that relaxation, so a point further in may lie higher.", "in_rev-vdW-DF2": {"bonded": "Si to 2 Ru; H to 1 Ru (×2)", "bonded_on_the_clean_face": "Si to 2 Ru (×3); H to 1 Ru (×2)", "bonds_to_the_slab_Å": {"Si1–Ru(s)": [2.51, 2.58], "H2–Ru(s)": [1.7], "H3–Ru(s)": [1.65]}, "own_bonds_Å": {"Si1–H2": 1.7, "Si1–H3": 1.8, "Si1–H4": 1.49, "Si1–Si5": 2.38, "Si5–H6": 1.49, "Si5–H7": 1.5, "Si5–Si8": 2.35, "Si8–H9": 1.5, "Si8–H10": 1.49, "Si8–H11": 1.49}, "bader_charge_e": 0.39, "bader_charges_e": {"Si1": 1.3, "Si5": 1.38, "Si8": 2.1}, "work_function_eV": {"the_layer_alone": 6.87, "with_it": 6.24}, "wavenumbers_cm-1": "28 60 89 104 151 220 229 237 349 368 430 452 495 519 550 649 662 689 820 837 890 897 918 925 1196 1654 1821 2121 2147 2167 2177 2182 2193", "to_the_nearest_spectators_Å": ["H3–F(l) 2.19", "H2–F(l) 2.39", "Si1–F(l) 2.91"]}, "doubts": ["Some of these results are doubtful; see the notes after them."], "notes_on_the_results": {"doubts": ["Si3H8*, with the layer, moves an atom of the slab by about 1.97 Å, so it doesn't simply lie on the face as that was cut.", "In rev-vdW-DF2 3 of 7 starts of Si3H8* didn't stay as they were. The lowest of those moved an atom of the surface by 3.4 Å, 0.07 eV above the given state.", "On PET-MAD 43 of 112 starts of Si3H8* broke up, so it may split where it reaches the slab, as most of those starts put it in a ready hole in the layer. Its state is only the lowest that stayed whole.", "On PET-MAD 82 of 112 starts of Si3H8* on the clean face broke up, so it may split as it lands. Its state is only the lowest that stayed whole."]}, "run_times": ["a search for a fragment's layers with the learned potential PET-MAD (84 atoms): 1,757 s on 16 vCPUs (AMD EPYC).", "anneals by molecular dynamics, and relaxations with a learned potential, and not DFT (76 atoms): 115 s on one shared H100.", "relaxations with a learned potential, and not DFT, 2 runs (76 to 87 atoms): 2 to 3 s each on one shared H100.", "rev-vdW-DF2 relaxation of a slab in our DFT code, 12 runs (76 to 87 atoms): 64 to 447 s each on 16 vCPUs (AMD EPYC, Intel Xeon).", "rev-vdW-DF2 single point on a slab in our DFT code, with a search for lower electronic states, 9 runs (76 to 87 atoms): 15 to 401 s each on 16 vCPUs (AMD EPYC, Intel Xeon).", "a search for a fragment's poses with the learned potential PET-MAD (75 atoms): 944 s on 16 vCPUs (AMD EPYC).", "a search for a fragment's poses among spectators with the learned potential PET-MAD (87 atoms): 1,933 s on 16 vCPUs (Intel Xeon).", "a search for spectators' places around a held fragment with the learned potential PET-MAD (87 atoms): 312 s on 16 vCPUs (AMD EPYC).", "r²SCAN+rVV10 single point on a slab in our DFT code, with a search for lower electronic states, 5 runs (76 to 87 atoms): 159 to 313 s each on 16 vCPUs (AMD EPYC, Intel Xeon).", "optB88-vdW single point on a slab in our DFT code, with a search for lower electronic states, 5 runs (76 to 87 atoms): 35 to 85 s each on 16 vCPUs (AMD EPYC, Intel Xeon).", "RPBE single point on a slab in our DFT code, with a search for lower electronic states, 5 runs (76 to 87 atoms): 25 to 49 s each on 16 vCPUs (AMD EPYC, Intel Xeon).", "rev-vdW-DF2 force constants of an adsorbate by finite differences in our DFT code, 2 runs (87 atoms): 368 to 448 s each on 16 vCPUs (AMD EPYC).", "rev-vdW-DF2 relaxation with a molecule's height held in our DFT code, with the learned potential PET-MAD choosing the steps, 2 runs (87 atoms): 189 to 293 s each on 16 vCPUs (AMD EPYC, Intel Xeon)."]}